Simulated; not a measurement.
{"formula": "Ti6ZnSb", "space_group": "P-6m2", "property": "orbital make-up of the electronic states", "method": {"name": "r²SCAN, with Löwdin's projections of the states", "program": "our DFT code", "known_error": "In our tests on 61 crystals, our DFT code and VASP agreed within 0.05 eV on a centre and 1 point on a share nine times in ten, but another choice of orbitals often changes a share by 10 to 60% of itself, and typically moves a centre by 0.1 eV, or by 0.3 for an early metal's d and 0.7 for a metal's p."}, "notes": ["Our DFT code projects the states on free atoms' orbitals, made orthogonal by Löwdin's method, and our own script averages over energy, so counts and shares are approximate.", "A shell's centre is the mean energy of the middle 80% of its filled states, over all its element's atoms, and its marks are the means around their 10% and 90% points. Its count includes its share of the bonds, so a formally empty shell has one too.", "In our tests against measurement (in arXiv:1505.05245 and arXiv:2007.11150), r²SCAN put the d states of Zn and Cd 1.6 to 3.2 eV too high.", "Energies are from the Fermi level, and states are counted down to −17 eV. A shell may have gaps between its marks, so its centre is a mean and needn't be a level. Weight in a distant band can pull a mark far out, and the centre too.", "Densities of states are of both spins, and are converged to about 5%, except beside narrow peaks and in dips. Those at the Fermi level are averaged over about 0.1 eV, so beside a steep edge they take in its tail.", "The rest of the states lies in shells that aren't named, such as most elements' outer s, or in no orbital, as between the atoms. Most metals' empty p shells aren't projected on, so their neighbours' counts and shares take in part of that weight.", "These states are calculated without spin–orbit coupling, which would split Sb 5p."], "caution": "The crystal's structure or ground state is in some doubt; see the notes after the results.", "structure": {"cell": {"a": 5.765, "c": 4.703}, "sites": [["Ti", "3j", 0.4998, 0.5002, 0], ["Ti", "3k", 0.8349, 0.1651, 0.5], ["Zn", "1a", 0, 0, 0], ["Sb", "1d", "1/3", "2/3", 0.5]], "relaxed_in": "r²SCAN", "starting_structure": "a calculated one from the Alexandria database"}, "values": {"filled_shells": {"Ti 3d": {"electrons_per_atom": 3.1, "centre_eV": -1.34, "lower_mark_eV": -3.7, "upper_mark_eV": -0.4}, "Zn 3d": {"electrons_per_atom": 9.9, "centre_eV": -7.06, "lower_mark_eV": -7.1, "upper_mark_eV": -7.0}, "Sb 5s": {"electrons_per_atom": 1.5, "centre_eV": -10.96, "lower_mark_eV": -11.2, "upper_mark_eV": -8.1}, "Sb 5p": {"electrons_per_atom": 3.8, "centre_eV": -4.36, "lower_mark_eV": -5.8, "upper_mark_eV": -2.2}}, "states_at_the_fermi_level_per_eV_per_atom": 0.74, "mean_states_per_eV_per_atom_in_ranges_from_the_fermi_level": {"−1.5 to 0 eV": 0.99, "−0.3 to 0 eV": 0.55, "0 to 0.3 eV": 1.14, "0 to 1.5 eV": 1.12}, "shares_at_the_fermi_level_percent": {"Ti 3d": 85, "Sb 5p": 2, "the rest": 13}, "states_at_the_fermi_level_per_eV_per_atom_of_its_element": {"Ti 3d": 0.84, "Zn 3d": 0.012, "Sb 5s": 0.012, "Sb 5p": 0.13}}, "ground_state": {"method": "r²SCAN", "program": "our DFT code", "energy_above_hull_meV_per_atom": 29, "magnetic_order": "antiferromagnetic", "kind_of_order_is_decided_in_this_method": false}, "notes_on_the_results": {"notes": ["Within 1.5 eV of the Fermi level the density of states, per eV and atom and averaged over about 0.1 eV, is highest (1.67) at −0.55 eV. It stays above half of that from −1.08 to −0.33 eV. Within 1.5 eV of the Fermi level it is lowest (0.49) at −0.15 eV.", "The remaining notes are on the crystal's structure and ground state.", "The magnetic order is undecided, since the lowest states are too close to rank with confidence. Only some starts reach its moments, and DFT often gives such a metal moments that the real one lacks, so this one's may not be real."]}, "run_times": {"this_property": ["Our DFT code, r²SCAN single point with density of states (16 atoms, 192 k-points, 1,176-point k-mesh for the density of states, spin-polarised): 4.4 min on 16 vCPUs (AMD EPYC)."]}}